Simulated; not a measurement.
{"series": "H₂S splitting across the bonds of borophosphosilicate glass with three B and two P to 14 Si", "what_changes": "the bond", "about": "These values are gathered from the members' own records, and the series may have further members that aren't given here. A pair of members is compared in the methods that have both. The methods disagree on it if two put it in opposite orders, each by more than any stated margin, and it's otherwise too close to tell if one is within that margin. Signs are counted likewise. A percentage is null where the mean size is within the margin. Agreement between methods doesn't show that they're right.", "quantities": [{"quantity": "the lowest top over the free gas, in eV", "methods_and_checks": ["Plane-wave PAW DFT in VASP 6.6.1, at Γ, in periodic amorphous cells with no surface, which a learned potential quenched or annealed and DFT relaxed. The learned potential PET-MAD searched the bonds, and r²SCAN+rVV10 repeated a few. The other methods are single points at its structures. A molecule H–Y splits across a bond M–X, to give M–Y and X–H. It reacts, with no second one to help it, and energies have no zero-point term. A top is a path's highest saddle, and its barrier counts from the lowest minimum found before it, inside the film. A lowest value is among the few bonds that DFT repeated, and a typical one is a mean over about three near the potential's median. Energies over the free gas include the strain of making room in a cell of fixed volume, which a surface would spare, and which can outweigh the bonds' own energies in a dense film or for a large molecule. At a metal, Y usually ends among several cations, of which M is only one and needn't be the nearest, so a film's different bonds can give much the same products. In a silicate X may have no second Si, so that the reaction there cuts no bridge between two Si. These reactions missed our thin check against measurements: the lowest energies of reaction were about 1.1 eV (530%) too low, the measured ones lay between our lowest and typical ones, and one of three orders was wrong. In small molecules all four functionals put such tops about 0.2 eV (15%) under CCSD(T)'s, so their agreement doesn't bound the error. A typical value is also unsure by about 0.2 eV (11 to 27%), from the choice of bonds. In films with a metal, a harder search moved values by up to 0.4 eV (about half their size), and a large molecule's typical ones by far more."], "members": [{"member": "B–O", "note": "M and X stay bonded. The path's stretches weren't all joined by saddles' own descents, so it may have a further hump.", "r²SCAN+rVV10": 1.0, "r²SCAN": 1.32, "rev-vdW-DF2": 0.99, "PBE0-D3(BJ)": 1.0}, {"member": "P–O", "note": "The path's stretches weren't all joined by saddles' own descents, so it may have a further hump.", "r²SCAN+rVV10": 1.01, "r²SCAN": 1.36, "rev-vdW-DF2": 0.95, "PBE0-D3(BJ)": 1.04}, {"member": "Si–O", "note": "With the gas taken from the path's start, the film relaxes to a form 0.16 eV over its first, so energies over the bare film may be too high by as much, and the barrier off by as much.", "r²SCAN+rVV10": 0.98, "r²SCAN": 1.35, "rev-vdW-DF2": 0.88, "PBE0-D3(BJ)": 0.99}], "agreement": {"margin": 0.1, "all methods": {"on_each_member's_sign": {"agree": 3, "disagree": 0}, "on_each_pair's_order": {"agree": 0, "disagree": 0, "too_close_to_tell": 3}}, "r²SCAN against r²SCAN+rVV10": {"on_each_member's_sign": {"agree": 3, "disagree": 0}, "on_each_pair's_order": {"agree": 0, "disagree": 0, "too_close_to_tell": 3}, "mean_difference": 0.347, "mean_absolute_difference_as_percent_of_the_mean_size": 34.8, "mean_absolute_difference_in_changes_between_members_as_percent_of_their_mean_size": null}, "rev-vdW-DF2 against r²SCAN+rVV10": {"on_each_member's_sign": {"agree": 3, "disagree": 0}, "on_each_pair's_order": {"agree": 0, "disagree": 0, "too_close_to_tell": 3}, "mean_difference": -0.0567, "mean_absolute_difference_as_percent_of_the_mean_size": 5.7, "mean_absolute_difference_in_changes_between_members_as_percent_of_their_mean_size": null}, "PBE0-D3(BJ) against r²SCAN+rVV10": {"on_each_member's_sign": {"agree": 3, "disagree": 0}, "on_each_pair's_order": {"agree": 0, "disagree": 0, "too_close_to_tell": 3}, "mean_difference": 0.0133, "mean_absolute_difference_as_percent_of_the_mean_size": 1.3, "mean_absolute_difference_in_changes_between_members_as_percent_of_their_mean_size": null}}}, {"quantity": "the barrier at the bond with the lowest top, in eV", "methods_and_checks": ["Plane-wave PAW DFT in VASP 6.6.1, at Γ, in periodic amorphous cells with no surface, which a learned potential quenched or annealed and DFT relaxed. The learned potential PET-MAD searched the bonds, and r²SCAN+rVV10 repeated a few. The other methods are single points at its structures. A molecule H–Y splits across a bond M–X, to give M–Y and X–H. It reacts, with no second one to help it, and energies have no zero-point term. A top is a path's highest saddle, and its barrier counts from the lowest minimum found before it, inside the film. A lowest value is among the few bonds that DFT repeated, and a typical one is a mean over about three near the potential's median. Energies over the free gas include the strain of making room in a cell of fixed volume, which a surface would spare, and which can outweigh the bonds' own energies in a dense film or for a large molecule. At a metal, Y usually ends among several cations, of which M is only one and needn't be the nearest, so a film's different bonds can give much the same products. In a silicate X may have no second Si, so that the reaction there cuts no bridge between two Si. These reactions missed our thin check against measurements: the lowest energies of reaction were about 1.1 eV (530%) too low, the measured ones lay between our lowest and typical ones, and one of three orders was wrong. In small molecules all four functionals put such tops about 0.2 eV (15%) under CCSD(T)'s, so their agreement doesn't bound the error. A typical value is also unsure by about 0.2 eV (11 to 27%), from the choice of bonds. In films with a metal, a harder search moved values by up to 0.4 eV (about half their size), and a large molecule's typical ones by far more."], "members": [{"member": "B–O", "note": "M and X stay bonded. The path's stretches weren't all joined by saddles' own descents, so it may have a further hump.", "r²SCAN+rVV10": 1.5, "r²SCAN": 1.5, "rev-vdW-DF2": 1.45, "PBE0-D3(BJ)": 1.51}, {"member": "P–O", "note": "The path's stretches weren't all joined by saddles' own descents, so it may have a further hump.", "r²SCAN+rVV10": 1.34, "r²SCAN": 1.36, "rev-vdW-DF2": 1.22, "PBE0-D3(BJ)": 1.38}, {"member": "Si–O", "note": "With the gas taken from the path's start, the film relaxes to a form 0.16 eV over its first, so energies over the bare film may be too high by as much, and the barrier off by as much.", "r²SCAN+rVV10": 1.31, "r²SCAN": 1.35, "rev-vdW-DF2": 1.14, "PBE0-D3(BJ)": 1.32}], "agreement": {"margin": 0.1, "all methods": {"on_each_member's_sign": {"agree": 3, "disagree": 0}, "on_each_pair's_order": {"agree": 2, "disagree": 0, "too_close_to_tell": 1}}, "r²SCAN against r²SCAN+rVV10": {"on_each_member's_sign": {"agree": 3, "disagree": 0}, "on_each_pair's_order": {"agree": 2, "disagree": 0, "too_close_to_tell": 1}, "mean_difference": 0.02, "mean_absolute_difference_as_percent_of_the_mean_size": 1.4, "mean_absolute_difference_in_changes_between_members_as_percent_of_their_mean_size": 21.1}, "rev-vdW-DF2 against r²SCAN+rVV10": {"on_each_member's_sign": {"agree": 3, "disagree": 0}, "on_each_pair's_order": {"agree": 2, "disagree": 0, "too_close_to_tell": 1}, "mean_difference": -0.113, "mean_absolute_difference_as_percent_of_the_mean_size": 8.2, "mean_absolute_difference_in_changes_between_members_as_percent_of_their_mean_size": 63.2}, "PBE0-D3(BJ) against r²SCAN+rVV10": {"on_each_member's_sign": {"agree": 3, "disagree": 0}, "on_each_pair's_order": {"agree": 2, "disagree": 0, "too_close_to_tell": 1}, "mean_difference": 0.02, "mean_absolute_difference_as_percent_of_the_mean_size": 1.4, "mean_absolute_difference_in_changes_between_members_as_percent_of_their_mean_size": 15.8}}}, {"quantity": "the lowest energy of reaction, in eV", "methods_and_checks": ["Plane-wave PAW DFT in VASP 6.6.1, at Γ, in periodic amorphous cells with no surface, which a learned potential quenched or annealed and DFT relaxed. The learned potential PET-MAD searched the bonds, and r²SCAN+rVV10 repeated a few. The other methods are single points at its structures. A molecule H–Y splits across a bond M–X, to give M–Y and X–H. It reacts, with no second one to help it, and energies have no zero-point term. A top is a path's highest saddle, and its barrier counts from the lowest minimum found before it, inside the film. A lowest value is among the few bonds that DFT repeated, and a typical one is a mean over about three near the potential's median. Energies over the free gas include the strain of making room in a cell of fixed volume, which a surface would spare, and which can outweigh the bonds' own energies in a dense film or for a large molecule. At a metal, Y usually ends among several cations, of which M is only one and needn't be the nearest, so a film's different bonds can give much the same products. In a silicate X may have no second Si, so that the reaction there cuts no bridge between two Si. These reactions missed our thin check against measurements: the lowest energies of reaction were about 1.1 eV (530%) too low, the measured ones lay between our lowest and typical ones, and one of three orders was wrong. In small molecules all four functionals put such tops about 0.2 eV (15%) under CCSD(T)'s, so their agreement doesn't bound the error. A typical value is also unsure by about 0.2 eV (11 to 27%), from the choice of bonds. In films with a metal, a harder search moved values by up to 0.4 eV (about half their size), and a large molecule's typical ones by far more."], "members": [{"member": "B–O", "r²SCAN+rVV10": -0.11, "r²SCAN": 0.22, "rev-vdW-DF2": -0.03, "PBE0-D3(BJ)": -0.13}, {"member": "P–O", "r²SCAN+rVV10": -0.25, "r²SCAN": 0.08, "rev-vdW-DF2": -0.14, "PBE0-D3(BJ)": -0.31}, {"member": "Si–O", "r²SCAN+rVV10": 0.06, "r²SCAN": 0.4, "rev-vdW-DF2": 0.15, "PBE0-D3(BJ)": 0.02}], "agreement": {"margin": 0.1, "all methods": {"on_each_member's_sign": {"agree": 0, "disagree": 1, "too_close_to_tell": 2}, "on_each_pair's_order": {"agree": 3, "disagree": 0}}, "r²SCAN against r²SCAN+rVV10": {"on_each_member's_sign": {"agree": 0, "disagree": 1, "too_close_to_tell": 2}, "on_each_pair's_order": {"agree": 3, "disagree": 0}, "mean_difference": 0.333, "mean_absolute_difference_as_percent_of_the_mean_size": 238.1, "mean_absolute_difference_in_changes_between_members_as_percent_of_their_mean_size": 3.2}, "rev-vdW-DF2 against r²SCAN+rVV10": {"on_each_member's_sign": {"agree": 1, "disagree": 0, "too_close_to_tell": 2}, "on_each_pair's_order": {"agree": 3, "disagree": 0}, "mean_difference": 0.0933, "mean_absolute_difference_as_percent_of_the_mean_size": 66.7, "mean_absolute_difference_in_changes_between_members_as_percent_of_their_mean_size": 9.7}, "PBE0-D3(BJ) against r²SCAN+rVV10": {"on_each_member's_sign": {"agree": 2, "disagree": 0, "too_close_to_tell": 1}, "on_each_pair's_order": {"agree": 3, "disagree": 0}, "mean_difference": -0.04, "mean_absolute_difference_as_percent_of_the_mean_size": 28.6, "mean_absolute_difference_in_changes_between_members_as_percent_of_their_mean_size": 12.9}}}, {"quantity": "a typical top over the free gas, in eV", "methods_and_checks": ["Plane-wave PAW DFT in VASP 6.6.1, at Γ, in periodic amorphous cells with no surface, which a learned potential quenched or annealed and DFT relaxed. The learned potential PET-MAD searched the bonds, and r²SCAN+rVV10 repeated a few. The other methods are single points at its structures. A molecule H–Y splits across a bond M–X, to give M–Y and X–H. It reacts, with no second one to help it, and energies have no zero-point term. A top is a path's highest saddle, and its barrier counts from the lowest minimum found before it, inside the film. A lowest value is among the few bonds that DFT repeated, and a typical one is a mean over about three near the potential's median. Energies over the free gas include the strain of making room in a cell of fixed volume, which a surface would spare, and which can outweigh the bonds' own energies in a dense film or for a large molecule. At a metal, Y usually ends among several cations, of which M is only one and needn't be the nearest, so a film's different bonds can give much the same products. In a silicate X may have no second Si, so that the reaction there cuts no bridge between two Si. These reactions missed our thin check against measurements: the lowest energies of reaction were about 1.1 eV (530%) too low, the measured ones lay between our lowest and typical ones, and one of three orders was wrong. In small molecules all four functionals put such tops about 0.2 eV (15%) under CCSD(T)'s, so their agreement doesn't bound the error. A typical value is also unsure by about 0.2 eV (11 to 27%), from the choice of bonds. In films with a metal, a harder search moved values by up to 0.4 eV (about half their size), and a large molecule's typical ones by far more."], "members": [{"member": "B–O", "note": "It's over 3 bonds. M and X stay bonded at 1 of them.", "r²SCAN+rVV10": 1.81, "r²SCAN": 2.16, "rev-vdW-DF2": 1.83, "PBE0-D3(BJ)": 1.86}, {"member": "P–O", "note": "It's over 3 bonds. A doubt at one of them: The path's stretches weren't all joined by saddles' own descents, so it may have a further hump. A doubt at one of them: The path's stretches weren't all joined by saddles' own descents, so it may have a further hump.", "r²SCAN+rVV10": 2.09, "r²SCAN": 2.45, "rev-vdW-DF2": 1.96, "PBE0-D3(BJ)": 2.14}, {"member": "Si–O", "note": "It's over 3 bonds.", "r²SCAN+rVV10": 2.18, "r²SCAN": 2.54, "rev-vdW-DF2": 2.16, "PBE0-D3(BJ)": 2.15}], "agreement": {"margin": 0.1, "all methods": {"on_each_member's_sign": {"agree": 3, "disagree": 0}, "on_each_pair's_order": {"agree": 2, "disagree": 0, "too_close_to_tell": 1}}, "r²SCAN against r²SCAN+rVV10": {"on_each_member's_sign": {"agree": 3, "disagree": 0}, "on_each_pair's_order": {"agree": 2, "disagree": 0, "too_close_to_tell": 1}, "mean_difference": 0.357, "mean_absolute_difference_as_percent_of_the_mean_size": 17.6, "mean_absolute_difference_in_changes_between_members_as_percent_of_their_mean_size": 2.7}, "rev-vdW-DF2 against r²SCAN+rVV10": {"on_each_member's_sign": {"agree": 3, "disagree": 0}, "on_each_pair's_order": {"agree": 2, "disagree": 0, "too_close_to_tell": 1}, "mean_difference": -0.0433, "mean_absolute_difference_as_percent_of_the_mean_size": 2.8, "mean_absolute_difference_in_changes_between_members_as_percent_of_their_mean_size": 40.5}, "PBE0-D3(BJ) against r²SCAN+rVV10": {"on_each_member's_sign": {"agree": 3, "disagree": 0}, "on_each_pair's_order": {"agree": 2, "disagree": 0, "too_close_to_tell": 1}, "mean_difference": 0.0233, "mean_absolute_difference_as_percent_of_the_mean_size": 2.1, "mean_absolute_difference_in_changes_between_members_as_percent_of_their_mean_size": 21.6}}}, {"quantity": "a typical barrier, in eV", "methods_and_checks": ["Plane-wave PAW DFT in VASP 6.6.1, at Γ, in periodic amorphous cells with no surface, which a learned potential quenched or annealed and DFT relaxed. The learned potential PET-MAD searched the bonds, and r²SCAN+rVV10 repeated a few. The other methods are single points at its structures. A molecule H–Y splits across a bond M–X, to give M–Y and X–H. It reacts, with no second one to help it, and energies have no zero-point term. A top is a path's highest saddle, and its barrier counts from the lowest minimum found before it, inside the film. A lowest value is among the few bonds that DFT repeated, and a typical one is a mean over about three near the potential's median. Energies over the free gas include the strain of making room in a cell of fixed volume, which a surface would spare, and which can outweigh the bonds' own energies in a dense film or for a large molecule. At a metal, Y usually ends among several cations, of which M is only one and needn't be the nearest, so a film's different bonds can give much the same products. In a silicate X may have no second Si, so that the reaction there cuts no bridge between two Si. These reactions missed our thin check against measurements: the lowest energies of reaction were about 1.1 eV (530%) too low, the measured ones lay between our lowest and typical ones, and one of three orders was wrong. In small molecules all four functionals put such tops about 0.2 eV (15%) under CCSD(T)'s, so their agreement doesn't bound the error. A typical value is also unsure by about 0.2 eV (11 to 27%), from the choice of bonds. In films with a metal, a harder search moved values by up to 0.4 eV (about half their size), and a large molecule's typical ones by far more."], "members": [{"member": "B–O", "note": "It's over 3 bonds. M and X stay bonded at 1 of them.", "r²SCAN+rVV10": 1.89, "r²SCAN": 1.91, "rev-vdW-DF2": 1.81, "PBE0-D3(BJ)": 1.94}, {"member": "P–O", "note": "It's over 3 bonds. A doubt at one of them: The path's stretches weren't all joined by saddles' own descents, so it may have a further hump. A doubt at one of them: The path's stretches weren't all joined by saddles' own descents, so it may have a further hump.", "r²SCAN+rVV10": 2.19, "r²SCAN": 2.21, "rev-vdW-DF2": 1.98, "PBE0-D3(BJ)": 2.24}, {"member": "Si–O", "note": "It's over 3 bonds.", "r²SCAN+rVV10": 2.01, "r²SCAN": 2.01, "rev-vdW-DF2": 1.86, "PBE0-D3(BJ)": 1.98}], "agreement": {"margin": 0.1, "all methods": {"on_each_member's_sign": {"agree": 3, "disagree": 0}, "on_each_pair's_order": {"agree": 2, "disagree": 0, "too_close_to_tell": 1}}, "r²SCAN against r²SCAN+rVV10": {"on_each_member's_sign": {"agree": 3, "disagree": 0}, "on_each_pair's_order": {"agree": 2, "disagree": 0, "too_close_to_tell": 1}, "mean_difference": 0.0133, "mean_absolute_difference_as_percent_of_the_mean_size": 0.7, "mean_absolute_difference_in_changes_between_members_as_percent_of_their_mean_size": 6.7}, "rev-vdW-DF2 against r²SCAN+rVV10": {"on_each_member's_sign": {"agree": 3, "disagree": 0}, "on_each_pair's_order": {"agree": 2, "disagree": 0, "too_close_to_tell": 1}, "mean_difference": -0.147, "mean_absolute_difference_as_percent_of_the_mean_size": 7.2, "mean_absolute_difference_in_changes_between_members_as_percent_of_their_mean_size": 43.3}, "PBE0-D3(BJ) against r²SCAN+rVV10": {"on_each_member's_sign": {"agree": 3, "disagree": 0}, "on_each_pair's_order": {"agree": 2, "disagree": 0, "too_close_to_tell": 1}, "mean_difference": 0.0233, "mean_absolute_difference_as_percent_of_the_mean_size": 2.1, "mean_absolute_difference_in_changes_between_members_as_percent_of_their_mean_size": 26.7}}}, {"quantity": "a typical energy of reaction, in eV", "methods_and_checks": ["Plane-wave PAW DFT in VASP 6.6.1, at Γ, in periodic amorphous cells with no surface, which a learned potential quenched or annealed and DFT relaxed. The learned potential PET-MAD searched the bonds, and r²SCAN+rVV10 repeated a few. The other methods are single points at its structures. A molecule H–Y splits across a bond M–X, to give M–Y and X–H. It reacts, with no second one to help it, and energies have no zero-point term. A top is a path's highest saddle, and its barrier counts from the lowest minimum found before it, inside the film. A lowest value is among the few bonds that DFT repeated, and a typical one is a mean over about three near the potential's median. Energies over the free gas include the strain of making room in a cell of fixed volume, which a surface would spare, and which can outweigh the bonds' own energies in a dense film or for a large molecule. At a metal, Y usually ends among several cations, of which M is only one and needn't be the nearest, so a film's different bonds can give much the same products. In a silicate X may have no second Si, so that the reaction there cuts no bridge between two Si. These reactions missed our thin check against measurements: the lowest energies of reaction were about 1.1 eV (530%) too low, the measured ones lay between our lowest and typical ones, and one of three orders was wrong. In small molecules all four functionals put such tops about 0.2 eV (15%) under CCSD(T)'s, so their agreement doesn't bound the error. A typical value is also unsure by about 0.2 eV (11 to 27%), from the choice of bonds. In films with a metal, a harder search moved values by up to 0.4 eV (about half their size), and a large molecule's typical ones by far more."], "members": [{"member": "B–O", "note": "It's over 3 bonds. M and X stay bonded at 1 of them.", "r²SCAN+rVV10": 0.87, "r²SCAN": 1.21, "rev-vdW-DF2": 0.94, "PBE0-D3(BJ)": 0.85}, {"member": "P–O", "note": "It's over 3 bonds.", "r²SCAN+rVV10": 0.42, "r²SCAN": 0.79, "rev-vdW-DF2": 0.4, "PBE0-D3(BJ)": 0.46}, {"member": "Si–O", "note": "It's over 3 bonds.", "r²SCAN+rVV10": 1.37, "r²SCAN": 1.73, "rev-vdW-DF2": 1.38, "PBE0-D3(BJ)": 1.34}], "agreement": {"margin": 0.1, "all methods": {"on_each_member's_sign": {"agree": 3, "disagree": 0}, "on_each_pair's_order": {"agree": 3, "disagree": 0}}, "r²SCAN against r²SCAN+rVV10": {"on_each_member's_sign": {"agree": 3, "disagree": 0}, "on_each_pair's_order": {"agree": 3, "disagree": 0}, "mean_difference": 0.357, "mean_absolute_difference_as_percent_of_the_mean_size": 40.2, "mean_absolute_difference_in_changes_between_members_as_percent_of_their_mean_size": 3.2}, "rev-vdW-DF2 against r²SCAN+rVV10": {"on_each_member's_sign": {"agree": 3, "disagree": 0}, "on_each_pair's_order": {"agree": 3, "disagree": 0}, "mean_difference": 0.02, "mean_absolute_difference_as_percent_of_the_mean_size": 3.8, "mean_absolute_difference_in_changes_between_members_as_percent_of_their_mean_size": 9.5}, "PBE0-D3(BJ) against r²SCAN+rVV10": {"on_each_member's_sign": {"agree": 3, "disagree": 0}, "on_each_pair's_order": {"agree": 3, "disagree": 0}, "mean_difference": -0.00333, "mean_absolute_difference_as_percent_of_the_mean_size": 3.4, "mean_absolute_difference_in_changes_between_members_as_percent_of_their_mean_size": 7.4}}}]}